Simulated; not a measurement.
{"formula": "CsScPuBr6", "space_group": "C2", "property": "relaxed structure and formation energy", "method": {"name": "r²SCAN+rVV10", "program": "dft", "known_error": "On compounds of Pa to Cm in our tests, with or without rVV10, it missed over 50 measured formation enthalpies by 0.07 to 0.08 eV per atom and 147 volumes by 2.2% on average."}, "notes": ["A learned potential took the relaxation's first steps, and DFT finished it. No distortion of lower symmetry was looked for, except any that an order of spins or orbitals brings, so the crystal may be unstable against one.", "The values with spin–orbit coupling rest on a further run, with no atom moved and the spins started along c. All the others leave it out. With Pa to Cm we haven't tested the coupling's effect on the formation energy against measurement, and it can differ much between functionals and between programs.", "The hull is built from a list of measured and predicted phases of these elements, in the same method. Most of those were relaxed by a learned potential and then loosely by DFT, which in a few left the potential's cell as it was.", "In our tests the cohesive energies of 22 transition metals missed by 0.4 eV per atom on average, and a compound carries its elements' errors in proportion.", "In our tests the cohesive energies of Th to Cm missed by up to 1 eV per atom.", "The density takes Pu's mass number as 244.", "A label such as Cs1 counts that element's sites, in the structure's order.", "Our list of phases has no other structure of this formula, so none was compared.", "A partly filled 5f shell has several states in r²SCAN, and a calculation can end in one that is up to 0.1 eV per atom above the lowest, with another gap and another ranking of the magnetic orders. An order of the 5f electrons can distort a crystal far more here than it really does: in our tests it strained a cubic one by 3.5%.", "The moments on plutonium are the spins alone, without the orbital moment, which opposes the spin and is usually as large or larger. The real moments on plutonium, and their order, may be quite different, or they may vanish. With five 5f electrons plutonium's real moment is about 1 μB at most, and with six it is zero, so a larger spin here doesn't mean a larger real moment.", "Plutonium has no stable isotope, so this crystal is radioactive.", "r²SCAN+rVV10 can choose the wrong magnetic order, or give one to a crystal that really has none."], "caution": "Some of these results are doubtful; see the notes after them.", "values": {"formation_energy_eV_per_atom": -1.927, "energy_above_hull_meV_per_atom": 55, "cohesive_energy_eV_per_atom": 3.88, "band_gap_eV": 0.41, "gap_is_direct": false, "least_direct_gap_eV": 0.45, "density_g_per_cm3": 4.13, "volume_Å3_per_atom": 40.27, "magnetic_order": "ferromagnetic", "kind_of_order_is_decided_in_this_method": false, "net_moment_μB_per_formula_unit": 6.0, "formation_energy_with_spin_orbit_eV_per_atom": -1.898, "band_gap_with_spin_orbit_eV": 0.36, "dimensions_of_bonding": 3, "is_polar": true, "nearest_neighbours_Å": {"Sc–Br": 2.67, "Pu–Br": 2.92, "Cs–Br": 3.54}, "neighbours": {"Cs1 and Cs2": "6 Br at 3.54 to 3.58 Å [CsBr₆ octahedron, angles 77 to 108°]", "Sc": "6 Br at 2.67 to 2.74 Å [ScBr₆ octahedron, angles 87 to 97°]", "Pu": "6 Br (4 at 2.92, 1 at 2.96 and 1 at 2.97 Å) [PuBr₆ octahedron, angles 79 to 97°]", "Br1, Br2, Br3, Br4, Br5 and Br6": "1 Sc at 2.67 to 2.74 Å, 1 Pu at 2.92 to 2.97 Å and 1 Cs at 3.54 to 3.58 Å"}, "shortest_distances_of_other_pairs_Å": {"Sc–Pu": 3.96}, "lowest_mixture_of_other_formulas": [{"formula": "Cs3Sc2Br9", "space_group": "P6_3/mmc", "share_of_atoms": 0.518, "formation_energy_eV_per_atom": -2.08, "structure_is_from": "the Materials Project"}, {"formula": "Pu2Br5", "space_group": "P2_1/m", "share_of_atoms": 0.389, "formation_energy_eV_per_atom": -1.935, "structure_is_by_analogy": true}, {"formula": "Sc2Br3", "space_group": "C2/m", "share_of_atoms": 0.093, "formation_energy_eV_per_atom": -1.622, "structure_is_from": "Alexandria"}], "energy_above_that_mixture_meV_per_atom": 55}, "structure": {"cell": {"a": 7.117, "b": 12.577, "c": 16.199, "beta": 90.11}, "sites": [["Cs", "2a", 0, 0, 0], ["Cs", "2b", 0, 0.014, 0.5], ["Sc", "4c", 0.0098, 0.3375, 0.7504], ["Pu", "4c", 0.0133, 0.6754, 0.25], ["Br", "4c", 0.1368, 0.4949, 0.848], ["Br", "4c", 0.144, 0.4935, 0.3468], ["Br", "4c", 0.1568, 0.1961, 0.8553], ["Br", "4c", 0.1627, 0.1949, 0.3471], ["Br", "4c", 0.1932, 0.8344, 0.8455], ["Br", "4c", 0.1986, 0.8344, 0.353]], "relaxed_in": "r²SCAN+rVV10", "before_relaxation": {"source": "a calculated one from the Alexandria database", "space_group": "P312", "cell": {"a": 7.32, "c": 8.193}, "sites": [["Cs", "1a", 0, 0, 0], ["Sc", "1d", "1/3", "2/3", 0.5], ["Pu", "1f", "2/3", "1/3", 0.5], ["Br", "6l", 0.0259, 0.3795, 0.3033]]}}, "notes_on_the_results": {"notes": ["The crystal's relaxation began in space group P312 with 9 atoms in the primitive cell, and didn't keep that symmetry.", "Through its 6 Br, Sc shares edges with 3 Pu. Through its 6 Br, Pu shares edges with 3 Sc. That count leaves out Cs.", "The formation energy is relative to bcc Cs, hcp Sc (ferromagnetic in r²SCAN+rVV10, unlike the real metal; the moments lower that metal by about 40 meV per Sc atom), distorted δ-Pu (not its usual form, antiferromagnetic in r²SCAN+rVV10, unlike the real metal) and solid Br₂.", "The magnetic order is undecided, since an order that lay near or below parallel spins in rougher runs has no final run on this structure.", "The band gap is indirect, from Γ to a point near k = (0.32, 1, 0.13). Both edges of the gap belong to the majority spin. The least direct gap within one spin lies at a point near k = (0.3, 1, 0.1). r²SCAN puts the filled 5f levels of plutonium too high and the empty ones too low, so the real gap may be much wider than r²SCAN's, as it was by 1.5 to 2 eV in our tests of three dioxides. Here k is in the reciprocal axes of the conventional cell.", "Spin–orbit coupling changes the gap by at most a third, and on average narrows the direct gaps by under a third of the least one, so the bands are taken not to be inverted by it."]}, "run_times": {"relaxation_and_ground_state": ["The learned potential PET-OMat, first guess at the structure, which DFT may not use (9 atoms): 6 s on 4 vCPUs (AMD EPYC).", "r²SCAN+rVV10 single point, 2 runs (9 atoms, spin-polarised): 60 s (4×4×4 k-mesh, light settings) and 1.8 min (48 k-points) on 4 vCPUs (Intel Xeon).", "r²SCAN+rVV10 single point, 7 runs (spin-polarised): from 12 s (18 atoms, 32 k-points, light settings) to 4.7 min (18 atoms, 75 k-points) on 16 vCPUs, summing to 14 min.", "r²SCAN+rVV10 relaxation, 8 runs (spin-polarised): from 27 s (9 atoms, 5×5×5 k-mesh, 2 steps) to 47 min (36 atoms, 48 k-points, 3 steps) on 16 vCPUs, summing to 85 min.", "r²SCAN+rVV10 relaxation (36 atoms, 15 k-points, spin-polarised, 16 steps): 60 min on 32 vCPUs (Intel Xeon).", "r²SCAN+rVV10 relaxation, with its SCF unconverged (36 atoms, 15 k-points, spin-polarised): 4.8 min on 16 vCPUs (AMD EPYC).", "r²SCAN+rVV10 single point with band energies, 3 runs (18 atoms, spin-polarised): from 3.2 min (16 k-points, bands at 15 k-points) to 6.8 min (75 k-points, bands at 81 k-points) on 16 vCPUs (Intel Xeon), summing to 16 min.", "r²SCAN+rVV10+SOC single point with band energies, 2 runs (18 atoms, 16 k-points): 5.2 min (bands at 15 k-points) and 86 min (with a search for the band edges over many further k-points) on 16 vCPUs.", "Together these used 88 vCPU-hours."]}}